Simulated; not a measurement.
{"formula": "C8H11FeO5", "space_group": "P2_1/m", "property": "phonon spectrum", "method": {"name": "harmonic phonons by finite displacements in r²SCAN+rVV10", "program": "Our DFT code for the forces and phonopy 4.13 for the interpolation, with our own scripts for the force constants and sums", "known_error": "In our tests of r²SCAN, 11 of 136 crystals with a measured structure had an imaginary mode, and in 7 crystals whose lowest mode was at 20i to 73i cm⁻¹, VASP's lay within 9 cm⁻¹ of it."}, "notes": ["The LO–TO splitting is from Born charges and ε∞ found by perturbation theory in our DFT code with PBEsol+U, on the crystal as relaxed in PBEsol+U, with a U of 3.5 eV on Fe, so the longitudinal modes and the highest frequency are less sure than the rest.", "The zone's boundary is listed only where a wave doubles the cell.", "A negative frequency is an imaginary one.", "Wavevectors q are in the reciprocal axes of the conventional cell.", "The remaining notes are on the crystal's structure and ground state.", "Without a U, the gap in r²SCAN+rVV10 of a compound with moments on an open d shell can be several times too narrow.", "r²SCAN+rVV10 can choose the wrong magnetic order, or give one to a crystal that really has none."], "caution": "Some of these results are doubtful; see the notes after them.", "structure": {"cell": {"a": 7.713, "b": 6.885, "c": 8.499, "beta": 107.2}, "sites": [["Fe", "2a", 0, 0, 0], ["H", "2e", 0.1698, 0.25, 0.1923], ["H", "2e", 0.4381, 0.25, 0.0583], ["H", "2e", 0.5813, 0.25, 0.5515], ["H", "4f", 0.1499, 0.5622, 0.6033], ["H", "4f", 0.2853, 0.0625, 0.503], ["H", "4f", 0.4283, 0.0619, 0.8083], ["H", "4f", 0.4345, 0.0585, 0.2928], ["C", "2e", 0.5629, 0.25, 0.1626], ["C", "2e", 0.713, 0.25, 0.5246], ["C", "2e", 0.7165, 0.25, 0.0845], ["C", "2e", 0.8484, 0.25, 0.6953], ["C", "4f", 0.28, 0.5672, 0.5755], ["C", "4f", 0.436, 0.5665, 0.7355], ["O", "2e", 0.1169, 0.25, 0.0742], ["O", "4f", 0.1024, 0.5877, 0.2371], ["O", "4f", 0.227, 0.5873, 0.9485]], "relaxed_in": "r²SCAN+rVV10", "starting_structure": "a measured one from the Crystallography Open Database"}, "values": {"has_imaginary_modes": null, "highest_frequency_cm-1": 3776, "optical_frequencies_at_gamma_cm-1": [35, 65, 74, 102, 109, 112, 119, 129, 136, 148, 152, 162, 166, 170, 176, 184, 201, 204, 206, 210, 214, 220, 221, 229, 236, 260, 283, 291, 310, 353, 371, 378, 389, 392, 398, 414, 426, 432, 437, 440, 449, 454, 498, 502, 510, 566, 567, 569, 570, 595, 603, 603, 609, 624, 630, 763, 765, 779, 785, 789, 791, 793, 806, 842, 843, 857, 858, 927, 929, 932, 940, 940, 942, 950, 950, 1045, 1047, 1056, 1057, 1075, 1081, 1093, 1104, 1105, 1108, 1154, 1155, 1191, 1200, 1221, 1222, 1270, 1271, 1289, 1291, 1294, 1300, 1305, 1306, 1329, 1330, 1338, 1339, 1350, 1351, 1362, 1366, 1377, 1379, 1415, 1419, 1426, 1438, 1450, 1450, 1468, 1468, 1470, 1475, 1490, 1490, 1507, 1520, 1530, 1599, 2925, 2925, 2996, 2996, 2998, 3000, 3003, 3005, 3015, 3016, 3020, 3021, 3054, 3057, 3059, 3061, 3087, 3088, 3090, 3090, 3774, 3776], "frequencies_at_zone_boundary_cm-1": {"q = (1/2, 0, 0)": [-20, 38, 51, 62, 75, 77, 101, 105, 108, 116, 123, 133, 142, 151, 160, 166, 170, 177, 183, 198, 205, 211, 212, 214, 220, 220, 224, 240, 264, 283, 289, 316, 358, 374, 376, 386, 387, 411, 418, 438, 439, 440, 444, 448, 467, 500, 500, 511, 565, 567, 569, 570, 596, 605, 606, 610, 629, 632, 764, 764, 782, 783, 787, 791, 796, 804, 842, 843, 856, 858, 927, 929, 933, 940, 940, 941, 950, 951, 1045, 1047, 1056, 1057, 1075, 1080, 1093, 1103, 1104, 1108, 1152, 1157, 1190, 1200, 1222, 1222, 1270, 1272, 1291, 1293, 1295, 1298, 1305, 1306, 1329, 1331, 1338, 1339, 1348, 1353, 1365, 1365, 1377, 1379, 1417, 1419, 1436, 1438, 1450, 1451, 1469, 1469, 1469, 1480, 1488, 1493, 1504, 1520, 1531, 1598, 2925, 2925, 2996, 2996, 2998, 2999, 3003, 3005, 3015, 3016, 3020, 3023, 3055, 3056, 3060, 3061, 3088, 3088, 3090, 3090, 3774, 3776], "q = (0, 0, 1/2)": [30, 37, 39, 67, 76, 82, 90, 100, 107, 109, 120, 132, 135, 143, 147, 171, 173, 179, 186, 204, 208, 209, 209, 210, 219, 221, 241, 260, 261, 290, 291, 315, 356, 373, 374, 377, 393, 399, 404, 419, 432, 444, 447, 454, 463, 502, 503, 511, 560, 564, 569, 571, 596, 605, 608, 614, 626, 626, 769, 772, 777, 778, 788, 789, 797, 804, 843, 844, 856, 859, 927, 930, 931, 940, 940, 941, 950, 952, 1046, 1047, 1056, 1058, 1074, 1083, 1092, 1104, 1104, 1108, 1152, 1158, 1194, 1196, 1220, 1222, 1269, 1276, 1289, 1291, 1296, 1301, 1304, 1308, 1327, 1330, 1336, 1340, 1349, 1352, 1365, 1366, 1378, 1378, 1418, 1419, 1433, 1445, 1448, 1452, 1468, 1470, 1471, 1472, 1490, 1491, 1506, 1520, 1531, 1599, 2925, 2925, 2996, 2996, 2998, 3000, 3003, 3005, 3015, 3016, 3020, 3021, 3054, 3057, 3060, 3062, 3088, 3088, 3090, 3090, 3774, 3776], "q = (1/2, 0, 1/2)": [35, 39, 48, 60, 67, 79, 94, 98, 112, 112, 120, 134, 136, 141, 149, 164, 177, 184, 185, 198, 204, 211, 214, 216, 218, 219, 234, 250, 254, 287, 294, 321, 361, 372, 374, 376, 378, 403, 411, 436, 439, 442, 445, 456, 468, 503, 506, 511, 558, 565, 567, 570, 596, 607, 612, 614, 624, 627, 770, 771, 775, 778, 789, 791, 793, 805, 842, 845, 856, 857, 927, 930, 931, 940, 940, 940, 951, 951, 1046, 1047, 1056, 1059, 1074, 1083, 1092, 1104, 1105, 1107, 1150, 1160, 1195, 1195, 1220, 1223, 1271, 1275, 1287, 1293, 1296, 1298, 1304, 1308, 1327, 1329, 1336, 1339, 1350, 1351, 1364, 1370, 1378, 1378, 1419, 1426, 1426, 1439, 1449, 1452, 1468, 1469, 1471, 1476, 1488, 1496, 1504, 1521, 1531, 1597, 2925, 2925, 2996, 2996, 2998, 2999, 3004, 3005, 3015, 3016, 3021, 3022, 3055, 3056, 3060, 3061, 3088, 3088, 3090, 3090, 3774, 3776], "q = (1/2, 1/2, 1/2)": [38, 38, 65, 65, 91, 91, 100, 100, 116, 116, 129, 129, 142, 142, 151, 151, 173, 173, 199, 199, 208, 208, 221, 221, 229, 229, 234, 234, 283, 283, 298, 298, 373, 373, 376, 376, 392, 392, 410, 410, 435, 435, 442, 442, 472, 472, 538, 538, 564, 564, 567, 567, 603, 603, 612, 612, 625, 625, 770, 770, 776, 776, 795, 795, 817, 817, 842, 842, 856, 856, 931, 931, 937, 937, 940, 940, 947, 947, 1041, 1041, 1055, 1055, 1083, 1083, 1098, 1098, 1105, 1105, 1156, 1156, 1198, 1198, 1220, 1220, 1266, 1266, 1288, 1288, 1299, 1299, 1308, 1308, 1324, 1324, 1340, 1340, 1352, 1352, 1363, 1363, 1374, 1374, 1420, 1420, 1427, 1427, 1455, 1455, 1465, 1465, 1475, 1475, 1485, 1485, 1519, 1519, 1586, 1586, 2925, 2925, 2996, 2996, 2999, 2999, 3004, 3004, 3016, 3016, 3020, 3020, 3058, 3058, 3059, 3059, 3088, 3088, 3090, 3090, 3775, 3775], "q = (0, 1/2, 0)": [52, 52, 55, 55, 72, 72, 93, 93, 125, 125, 132, 132, 145, 145, 168, 168, 183, 183, 194, 194, 198, 198, 214, 214, 226, 226, 247, 247, 280, 280, 295, 295, 368, 368, 378, 378, 390, 390, 416, 416, 437, 437, 440, 440, 459, 459, 539, 539, 567, 567, 572, 572, 603, 603, 605, 605, 627, 627, 763, 763, 781, 781, 795, 795, 820, 820, 841, 841, 856, 856, 931, 931, 938, 938, 940, 940, 948, 948, 1041, 1041, 1054, 1054, 1083, 1083, 1098, 1098, 1105, 1105, 1157, 1157, 1198, 1198, 1221, 1221, 1266, 1266, 1288, 1288, 1298, 1298, 1308, 1308, 1325, 1325, 1340, 1340, 1351, 1351, 1362, 1362, 1374, 1374, 1417, 1417, 1429, 1429, 1455, 1455, 1466, 1466, 1474, 1474, 1485, 1485, 1518, 1518, 1599, 1599, 2925, 2925, 2996, 2996, 2999, 2999, 3004, 3004, 3016, 3016, 3020, 3020, 3057, 3057, 3060, 3060, 3088, 3088, 3090, 3090, 3775, 3775], "q = (0, 1/2, 1/2)": [52, 52, 58, 58, 84, 84, 107, 107, 112, 112, 125, 125, 144, 144, 147, 147, 173, 173, 200, 200, 211, 211, 226, 226, 233, 233, 234, 234, 284, 284, 296, 296, 369, 369, 382, 382, 385, 385, 407, 407, 437, 437, 441, 441, 464, 464, 540, 540, 565, 565, 567, 567, 602, 602, 610, 610, 625, 625, 770, 770, 776, 776, 795, 795, 817, 817, 842, 842, 856, 856, 931, 931, 937, 937, 940, 940, 948, 948, 1041, 1041, 1055, 1055, 1083, 1083, 1098, 1098, 1105, 1105, 1157, 1157, 1198, 1198, 1220, 1220, 1266, 1266, 1289, 1289, 1297, 1297, 1308, 1308, 1324, 1324, 1340, 1340, 1351, 1351, 1364, 1364, 1374, 1374, 1420, 1420, 1427, 1427, 1455, 1455, 1466, 1466, 1474, 1474, 1485, 1485, 1518, 1518, 1591, 1591, 2925, 2925, 2996, 2996, 2999, 2999, 3004, 3004, 3016, 3016, 3020, 3020, 3057, 3057, 3060, 3060, 3088, 3088, 3090, 3090, 3775, 3775], "q = (1/2, 1/2, 0)": [53, 53, 64, 64, 74, 74, 96, 96, 119, 119, 139, 139, 142, 142, 166, 166, 183, 183, 188, 188, 201, 201, 216, 216, 222, 222, 246, 246, 279, 279, 295, 295, 374, 374, 383, 383, 391, 391, 412, 412, 437, 437, 442, 442, 465, 465, 536, 536, 566, 566, 572, 572, 602, 602, 606, 606, 627, 627, 763, 763, 781, 781, 795, 795, 818, 818, 841, 841, 856, 856, 930, 930, 938, 938, 939, 939, 947, 947, 1041, 1041, 1054, 1054, 1083, 1083, 1098, 1098, 1105, 1105, 1156, 1156, 1198, 1198, 1221, 1221, 1266, 1266, 1289, 1289, 1298, 1298, 1308, 1308, 1325, 1325, 1340, 1340, 1351, 1351, 1362, 1362, 1374, 1374, 1417, 1417, 1429, 1429, 1455, 1455, 1465, 1465, 1475, 1475, 1485, 1485, 1518, 1518, 1586, 1586, 2925, 2925, 2996, 2996, 2999, 2999, 3004, 3004, 3016, 3016, 3020, 3020, 3058, 3058, 3059, 3059, 3088, 3088, 3090, 3090, 3775, 3775]}, "dispersion_cm-1": {"(ζ, 0, 0)": {"ζ = 0": [0, 0, 0, 35, 65, 74, 102, 109, 112, 119, 129, 136, 148, 152, 162, 166, 170, "…", 3088, 3090, 3090, 3774, 3776], "ζ = 1/4*": [-2, 32, 32, 47, 71, 73, 102, 107, 110, 117, 126, 134, 149, 150, 159, "…", 3088, 3090, 3090, 3774, 3776], "ζ = 1/2": [-20, 38, 51, 62, 75, 77, 101, 105, 108, 116, 123, 133, 142, 151, 160, "…", 3087, 3088, 3090, 3090, 3774, 3776]}, "(0, ζ, 0)": {"ζ = 0": [0, 0, 0, 35, 65, 74, 102, 110, 112, 119, 129, 136, 148, 152, 162, 166, 171, "…", 3088, 3090, 3090, 3774, 3776], "ζ = 1/4*": [22, 34, 49, 53, 70, 81, 97, 104, 106, 122, 132, 132, 143, 149, 164, "…", 3088, 3090, 3090, 3774, 3776], "ζ = 1/2": [52, 52, 55, 55, 72, 72, 93, 93, 125, 125, 132, 132, 145, 145, 168, 168, 183, 183, 194, 194, 198, 198, 214, 214, 226, 226, 247, 247, 280, 280, "…", 3057, 3057, 3060, 3060, 3088, 3088, 3090, 3090, 3775, 3775]}, "(0, 0, ζ)": {"ζ = 0": [0, 0, 0, 35, 65, 74, 102, 109, 112, 119, 129, 136, 148, 152, 162, 166, 170, "…", 3088, 3090, 3090, 3775, 3776], "ζ = 1/4*": [21, 25, 37, 55, 69, 80, 92, 103, 113, 113, 132, 134, 139, 142, 147, "…", 3088, 3090, 3090, 3775, 3776], "ζ = 1/2": [30, 37, 39, 67, 76, 82, 90, 100, 107, 109, 120, 132, 135, 143, 147, "…", 3088, 3090, 3090, 3774, 3776]}}, "density_of_states": {"bin_width_cm-1": 200, "percent_of_modes": [13, 12, 10, 8, 9, 9, 13, 11, 0, 0, 0, 0, 0, 0, 4, 9, 0, 0, 1], "percent_imaginary": "<0.1"}, "mean_frequency_cm-1": null, "zero_point_energy_meV_per_atom": null, "vibrational_entropy_J_per_K_mol_atoms": null, "isochoric_heat_capacity_J_per_K_mol_atoms": null}, "ground_state": {"method": "r²SCAN+rVV10", "program": "our DFT code", "energy_above_hull_meV_per_atom": 104, "magnetic_order": "antiferromagnetic"}, "notes_on_the_results": {"notes": ["The force constants are from frozen waves at 8 distinct wavevectors, on a superlattice that is at least 13 Å across. One more wave was calculated, where the interpolation was imaginary.", "It isn't settled whether any mode is imaginary. The lowest calculated mode is 20i cm⁻¹ at q = (1/2, 0, 0). That mode's stiffness is within the calculation's noise of zero. It has 73% of its kinetic energy on O and 22% on C. O moves furthest.", "The optical frequencies at Γ are without the shift of the longitudinal modes, which takes none above the highest.", "The sums over the modes don't count as values, since they need every mode to be real, which is in doubt. With every imaginary mode taken as a real one of the same size, the sums over the zone give a mean frequency of 1125 cm⁻¹, a zero-point energy of 209.3 meV per atom, and at 298 K an entropy of 9.4 and a heat capacity of 9.4 J/(K·mol of atoms). The lowest gap in the spectrum runs from 321 to 353 cm⁻¹.", "The forces are those of its calculated antiferromagnetic order at 0 K.", "The dispersion's lines are in the reciprocal axes of the conventional cell, and run from Γ up to the wave that doubles the primitive cell. A point with * is interpolated, which is least sure for the lowest branches, and can make a real mode imaginary. At ζ = 0 the longitudinal modes have their shift for that direction. Here the interpolation may well make the lowest modes too soft. Only the lowest and the highest modes are listed, and … stands for the rest."]}, "run_times": {"this_property": ["Our DFT code, r²SCAN+rVV10 single point, 411 runs (spin-polarised): from 31 s (50 atoms, 64 k-points) to 13 min (250 atoms, 18 k-points) on 16 vCPUs, summing to 13 h.", "Our DFT code, PBEsol+U single point (50 atoms, 24 k-points, spin-polarised): 13 s on 16 vCPUs (Intel Xeon).", "Our DFT code, PBEsol+U relaxation, 2 runs (50 atoms, spin-polarised): 45 s (24 k-points, 12 steps) and 74 s (90 k-points, 2 steps) on 16 vCPUs (Intel Xeon).", "Our DFT code, PBEsol+U single point with band energies, 2 runs (50 atoms, 90 k-points, spin-polarised): 67 s (bands at 77 k-points) and 77 s (bands at 110 k-points) on 16 vCPUs (Intel Xeon).", "Our DFT code, PBEsol+U DFPT permittivity and Born charges with their ground state (50 atoms, 36 k-points, further k-points of its own for the field's response, spin-polarised): 1.9 min on 16 vCPUs (Intel Xeon).", "phonopy, phonon spectrum and thermal properties from given force constants (50 atoms): 31 s on 4 vCPUs (AMD EPYC).", "phonopy, phonon density of states from given force constants (50 atoms): 10 s on 4 vCPUs (AMD EPYC).", "phonopy, phonon dispersion from given force constants (50 atoms): 3 s on 4 vCPUs (AMD EPYC).", "Together these used 212 vCPU-hours."]}}